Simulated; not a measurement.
{"formula": "Lu3AlO6", "space_group": "Cmc2_1", "property": "dielectric response", "method": {"name": "r²SCAN perturbation theory, at 0 K", "program": "dft", "known_error": "In our tests against measurements, in r²SCAN, electronic permittivities of main-group and closed-shell compounds were typically 4% too high (65 crystals), and static ones under 20 were 4% off (85, mostly measured at room temperature)."}, "notes": ["The indices and the reflectance, at normal incidence, hold well below the gap and above the vibrations, and the polarisability is by Clausius and Mossotti's relation. A single permittivity is a mean over directions, and the single index and the reflectance follow from the mean electronic permittivity. The principal indices are listed lowest first, and the birefringence is their spread.", "Tensors have x along a and y in the plane of a and b, and a Born tensor is that of the atom at its site's listed position, with a row for each direction of the field. An element's sites are numbered in the structure's order.", "The listed frequencies are harmonic, at Γ and transverse, with each degenerate set given once. Stability away from Γ wasn't calculated.", "The static permittivity is for a cell that keeps its shape, so it leaves out any part from a piezoelectric strain.", "The remaining notes are on the crystal's structure and ground state.", "The gap in r²SCAN is typically 20 to 30% too narrow, by our tests."], "values": {"static_permittivity": 13.2, "electronic_permittivity": 3.78, "ionic_permittivity": 9.42, "refractive_index": 1.94, "principal_refractive_indices": [1.931, 1.949, 1.95], "birefringence": 0.02, "reflectance_below_the_gap": 0.103, "electronic_polarisability_Å3_per_formula_unit": 14.1, "static_permittivity_tensor": [[13.6, 0, 0], [0, 12.8, 0], [0, 0, 13.1]], "electronic_permittivity_tensor": [[3.8, 0, 0], [0, 3.73, 0], [0, 0, 3.8]], "born_charges_e": [{"site": "Lu1", "mean": 3.62, "tensor": [[3.65, 0, 0], [0, 3.51, -0.12], [0, -0.16, 3.7]]}, {"site": "Lu2", "mean": 3.68, "tensor": [[3.76, 0.28, 0.13], [0.24, 3.67, -0.03], [0.16, -0.02, 3.59]]}, {"site": "Al", "mean": 2.59, "tensor": [[2.4, 0, 0], [0, 2.53, -0.11], [0, -0.02, 2.85]]}, {"site": "O1", "mean": -2.22, "tensor": [[-2.02, 0, 0], [0, -2.17, 0.03], [0, -0.02, -2.46]]}, {"site": "O2", "mean": -2.17, "tensor": [[-2.21, 0, 0], [0, -2.28, 0.22], [0, 0.24, -2.01]]}, {"site": "O3", "mean": -2.19, "tensor": [[-2.14, 0.18, 0.15], [0.24, -2.38, -0.26], [0.22, -0.24, -2.05]]}, {"site": "O4", "mean": -2.4, "tensor": [[-2.53, -0.06, -0.24], [-0.03, -2.08, -0.14], [-0.14, -0.08, -2.58]]}], "infrared_active_frequencies_cm-1": [98, 108, 109, 112, 126, 131, 142, 173, 175, 178, 183, 210, 237, 242, 255, 262, 287, 295, 334, 338, 361, 368, 378, 378, 387, 406, 408, 411, 444, 452, 470, 493, 515, 551, 558, 595, 650, 677, 683, 690, 697, 713, 747, 768], "permittivity_that_each_adds": [0.06, 0.08, 0.06, 0.15, 0.03, 0.01, 0.01, 1.24, 0.04, 0.04, 0.63, 0.02, 1.31, 1.79, 0.05, 0.02, 0.39, 0.0, 0.53, 0.21, 0.31, 0.2, 0.07, 0.08, 0.0, 0.49, 0.46, 0.38, 0.04, 0.1, 0.0, 0.15, 0.01, 0.0, 0.0, 0.02, 0.0, 0.04, 0.03, 0.14, 0.12, 0.0, 0.11, 0.0], "other_optical_frequencies_cm-1": [76, 115, 131, 143, 217, 269, 320, 377, 395, 429, 468, 621, 725], "highest_polar_longitudinal_frequency_cm-1": 808}, "structure": {"cell": {"a": 8.642, "b": 10.806, "c": 5.269}, "sites": [["Lu", "4a", 0, 0.1023, 0], ["Lu", "8b", 0.192, 0.3947, 0.0486], ["Al", "4a", 0, 0.3049, 0.5818], ["O", "4a", 0, 0.2852, 0.2499], ["O", "4a", 0, 0.4572, 0.7091], ["O", "8b", 0.1553, 0.2367, 0.7508], ["O", "8b", 0.1609, 0.0178, 0.2749]], "relaxed_in": "r²SCAN", "starting_structure": "a calculated one from the Materials Project"}, "ground_state": {"method": "r²SCAN", "program": "dft", "energy_above_hull_meV_per_atom": 30, "magnetic_order": "none"}, "notes_on_the_results": {"notes": ["Of the 9.42 that the ions add to the mean permittivity, 1.79 comes from the vibration at 242 cm⁻¹ (kinetic energy 54% O, 26% Al and 20% Lu), 1.31 from that at 237 cm⁻¹ (42% Lu, 40% O and 18% Al) and 1.24 from that at 173 cm⁻¹ (83% O and 11% Lu). The lowest vibration that adds 0.1 or more is at 112 cm⁻¹ (97% Lu), and adds 0.15. The polar vibrations' mean frequency, weighted by what each adds and taken over inverse squares, is 234 cm⁻¹.", "The lowest optical vibration's kinetic energy is 91% Lu, and the highest one's 65% O and 35% Al."]}, "run_times": {"this_property": ["r²SCAN DFPT Γ-point phonons, permittivity and Born charges with their ground state (20 atoms, 48 k-points, further k-points of its own for the field's response): 64 s on 16 vCPUs (AMD EPYC)."]}}